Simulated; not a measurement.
{"formula": "Sn5(BF4)F9", "space_group": "P2_1/c", "property": "point defect", "of": {"defect": "Sn vacancy", "site": ["Sn", "4e", 0.3791, 0.16, 0.9984]}, "method": {"name": "r²SCAN+rVV10 supercell at one k-point, searched from several starting structures in PBEsol, corrected for its size, and set against HSE06's band edges", "program": "VASP 6.6.1, with our DFT code for the band edges and the permittivity, and pydefect 0.10.1 for the correction"}, "notes": ["Only the nearest neighbours are listed, so longer bonds may be left out.", "The remaining notes are on the crystal's structure and ground state.", "The gap of a halide in r²SCAN+rVV10 is typically 25 to 35% too narrow, by our tests."], "caution": "Some of these results are doubtful; see the notes after them.", "values": {"stable_charges": null, "transition_levels": null, "formation_energy_with_fermi_level_at_valence_band_top_eV": null, "formation_energy_with_fermi_level_in_mid_gap_eV": null}, "structure": {"cell": {"a": 13.453, "b": 7.546, "c": 13.801, "beta": 119.36}, "sites": [["Sn", "4e", 0.0517, 0.109, 0.3423], ["Sn", "4e", 0.1251, 0.5961, 0.5054], ["Sn", "4e", 0.2348, 0.084, 0.6811], ["Sn", "4e", 0.2982, 0.6096, 0.8183], ["Sn", "4e", 0.3791, 0.16, 0.9984], ["B", "4e", 0.4237, 0.6989, 0.1328], ["F", "4e", 0.0132, 0.1396, 0.9541], ["F", "4e", 0.078, 0.0908, 0.6834], ["F", "4e", 0.1179, 0.0162, 0.5026], ["F", "4e", 0.1452, 0.6229, 0.8242], ["F", "4e", 0.1934, 0.0307, 0.1639], ["F", "4e", 0.2017, 0.6952, 0.176], ["F", "4e", 0.2266, 0.1545, 0.0014], ["F", "4e", 0.2713, 0.1677, 0.3666], ["F", "4e", 0.3038, 0.5249, 0.3711], ["F", "4e", 0.3645, 0.6373, 0.6088], ["F", "4e", 0.3555, 0.5749, 0.0509], ["F", "4e", 0.445, 0.6388, 0.2362], ["F", "4e", 0.4741, 0.2244, 0.3688]], "relaxed_in": "r²SCAN+rVV10", "starting_structure": "a calculated one from the Materials Project"}, "ground_state": {"method": "r²SCAN+rVV10", "program": "our DFT code", "energy_above_hull_meV_per_atom": 0, "magnetic_order": "none"}, "notes_on_the_results": {"notes": ["Charges from +2 to −2 were calculated, in a supercell of 152 atoms whose images lie 13.8 Å apart. There, at one mean-value k-point, away from Γ, VASP relaxed 25 defect structures with PBEsol, and then, with r²SCAN+rVV10, the best at each charge that the defect held. A relaxation stops, often at its first step in the second functional, once it is predicted to gain under 4 meV more in the first or 8 meV in the second, and that gain is counted. One that runs out of steps may have up to 50 meV left. The size correction (after Kumagai and Oba) uses a static permittivity of 10.8 to 17.4 by axis. Of three sites it is on the one that is lowest at a charge of −2, by 0.06 and 0.10 eV in PBEsol. Its other charges were started only there, and on another site its levels may differ. Of the five sites that Sn has, only three were calculated.", "The band edges are HSE06's, by our DFT code, 4.9 eV apart. Aligned by the mean electrostatic potential, HSE06's valence-band top lies 0.38 eV below r²SCAN+rVV10's, and its conduction-band bottom 0.36 eV above r²SCAN+rVV10's, whose gap is 4.19 eV with the supercell's settings. These values leave out spin–orbit coupling, which narrows the ground state's gap by 0.03 eV. Unless it is said below, a deep level stays put while those edges move, so its depth changes by that edge's shift.", "The defect's levels aren't settled, since at a charge of +2 the whole cell rearranged. Started from the same rearrangement, the perfect supercell gains nothing that matters in PBEsol, so the rearrangement is the defect's own, and reaches too far for this cell.", "The study goes on without counting those runs of the defect, so none of the numbers below is settled. That leaves no calculated state at a charge of +2, though one there may be stable. It may lie far lower, so any formation energy below may be far too high, and any charge beyond those that were calculated is a guess. As the Fermi level rises through the gap, the defect's charge goes from +1 to 0, then −2. (+1/0) lies 0.89 eV above the valence-band top and 4.03 eV below the conduction-band bottom. (0/−2) lies 2.21 eV above the valence-band top and 2.71 eV below the conduction-band bottom. It takes more than one electron at once (negative U), and there the charge −1 lies 0.80 eV higher.", "At a charge of −2, its 3 nearest F (at first 2.07 to 2.12 Å away) move about 0.3 Å outwards. At a charge of 0, one F atom nearby moves 3.3 Å away from the site, and then has 1 Sn at 1.94 Å, while one other F atom moves 1.9 Å. At a charge of +1, with one unpaired electron and 55% of the atoms' spin on one Sn, one F atom nearby moves 3.5 Å away from the site, and then has 2 Sn at 2.00 to 2.25 Å, while one other F atom moves 2.1 Å.", "Formation energy, not settled: 0.71 eV with the Fermi level in mid-gap (0.32 eV at the valence-band top and −4.22 eV at the conduction-band bottom), under the conditions of growth that favour the defect most, with a chemical potential, counted from the element at 0 K, of −0.57 eV for Sn, in equilibrium with solid SnF₂ from our own calculations and solid Sn₃F₈ from the Materials Project. Under the conditions that favour it least, it costs 0.57 eV more. Where the energy is below zero, the defect would form until it had moved the Fermi level.", "At a charge of +1 the defect can capture an electron from the conduction-band bottom, which frees 4.03 eV. Its luminescence isn't settled, since its levels aren't, so these numbers are only for information. The atoms then move, by 8.3 amu^½ Å in mass-weighted distance, and give 1.62 eV to phonons, so the emission peaks at 2.42 eV. Of that relaxation, 0.21 eV is the correction for the cell's size, mostly for the ions' polarisation beyond it. The motion and its forces are only those within the cell. By the forces that set off that motion, the phonons' mean energy is 46 meV, and so the Huang–Rhys factor is 35. That makes the band 0.64 eV wide at half its height in the cold, and 0.76 eV at 300 K. The two states' parabolas cross 0.90 eV up, which is the classical barrier to capture without light. Any error in HSE06's gap passes into these energies.", "At a charge of +2 and 0 at least one starting structure didn't settle, or rearranged the whole cell, and is left out. At a charge of 0 or above, the vacancy's holes can bond the anions around it in many ways. So further starting structures brought those anions together, or moved one towards the empty site. The most promising new structures, if any, were also relaxed in r²SCAN+rVV10, and count where it finds them clearly lower. A still lower one isn't ruled out.", "These further numbers aren't settled. A state at a charge of +2 isn't counted, since the whole cell rearranged. If it is counted, then by r²SCAN+rVV10's own states, at +2, +1, 0, −1 and −2, (+2/0) lies 1.59 eV above the valence-band top.", "The remaining notes are on the crystal's structure and ground state.", "The crystal's relaxation moved far from the starting structure."], "on_the_method": {"known_error": "This sort of defect wasn't checked systematically, but donors' levels deeper than 0.1 eV were 0.4 eV from measured ones on average, and anion vacancies' 0.6 eV; formation energies were 0.5 eV off for Schottky and Frenkel pairs, nearly all in halides, and a like calculation of neutral oxygen vacancies was 0.8 eV off."}}, "run_times": {"this_property": ["Our DFT code, r²SCAN single point, 2 runs (76 atoms): 9 s (9 k-points) and 35 s (45 k-points) on 16 vCPUs (AMD EPYC).", "Our DFT code, r²SCAN single point with band energies, 4 runs (76 atoms): from 26 s (24 k-points, bands at 4 k-points) to 70 s (9 k-points, bands at 52 k-points) on 16 vCPUs (AMD EPYC), summing to 3.1 min.", "Our DFT code, HSE06 single point with band energies (76 atoms, 9 k-points, bands at 3 k-points): 11 min on 32 vCPUs (AMD EPYC).", "Our DFT code, r²SCAN DFPT Γ-point phonons, permittivity and Born charges with their ground state (76 atoms, 9 k-points, further k-points of its own for the field's response): 6.0 min on 16 vCPUs (AMD EPYC).", "pydefect, finite-size charge corrections, 27 runs: 2 to 3 s each on 4 vCPUs, summing to 68 s.", "Its runs, timed or not, include those on the perfect crystal, and any on an element, but not those behind its hull of competing phases."]}}